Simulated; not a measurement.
{"formula": "ScAg2Zn", "space_group": "Fm-3m", "property": "relaxed structure and formation energy", "method": {"name": "r²SCAN", "program": "dft", "known_error": "On alloys and other crystals with few anions or none in our tests, it missed measured formation enthalpies by 0.05 eV per atom and volumes by 1.5% on average. Its competing phases and elements may have used any of our builds. Put on one zero, their energies agreed within 0.13 meV per atom in nine of ten, but about one magnetic run in fifty ended in another state."}, "notes": ["A learned potential took the relaxation's first steps, and DFT finished it. No distortion of lower symmetry was looked for, except any that an order of spins or orbitals brings, so the crystal may be unstable against one.", "The hull is built from a list of measured and predicted phases of these elements, in the same method. Most of those were relaxed by a learned potential and then loosely by DFT, which in a few left the potential's cell as it was.", "In our tests the cohesive energies of 22 transition metals missed by 0.4 eV per atom on average, and a compound carries its elements' errors in proportion.", "The states at the Fermi level are averaged over about 0.1 eV.", "The formation energy is relative to hcp Sc (ferromagnetic in r²SCAN, unlike the real metal; the moments lower that metal by about 40 meV per Sc atom), fcc Ag and hcp Zn.", "Our list of phases has no other structure of this formula, so none was compared."], "values": {"formation_energy_eV_per_atom": -0.216, "energy_above_hull_meV_per_atom": 64, "cohesive_energy_eV_per_atom": 3.03, "band_gap_eV": 0.0, "states_at_fermi_level_per_eV_per_atom": 0.58, "unenhanced_sommerfeld_coefficient_mJ_per_K2_per_mol_of_atoms": 1.36, "density_g_per_cm3": 7.78, "volume_Å3_per_atom": 17.39, "magnetic_order": "none", "dimensions_of_bonding": 3, "is_polar": false, "nearest_neighbours_Å": {"Ag–Zn": 2.83, "Sc–Ag": 2.83}, "neighbours": {"Sc": "8 Ag at 2.83 Å and 6 Zn at 3.26 Å", "Ag": "4 Zn at 2.83 Å, 4 Sc at 2.83 Å and 6 Ag at 3.26 Å", "Zn": "8 Ag at 2.83 Å and 6 Sc at 3.26 Å"}, "lowest_mixture_of_other_formulas": [{"formula": "Sc2Ag4Zn3", "space_group": "Fmmm", "share_of_atoms": 0.75, "formation_energy_eV_per_atom": -0.276, "structure_is_by_analogy": true}, {"formula": "ScAg2", "space_group": "I4/mmm", "share_of_atoms": 0.25, "formation_energy_eV_per_atom": -0.292, "structure_is_from": "the Materials Project"}], "energy_above_that_mixture_meV_per_atom": 64}, "structure": {"cell": {"a": 6.529}, "sites": [["Sc", "4a", 0, 0, 0], ["Ag", "8c", 0.25, 0.25, 0.25], ["Zn", "4b", 0.5, 0.5, 0.5]], "relaxed_in": "r²SCAN", "before_relaxation": {"source": "a calculated one from the Alexandria database", "space_group": "Fm-3m", "cell": {"a": 6.591}, "sites": [["Sc", "4a", 0, 0, 0], ["Ag", "8c", 0.25, 0.25, 0.25], ["Zn", "4b", 0.5, 0.5, 0.5]]}}, "notes_on_the_results": {"notes": ["The relaxed crystal is itself among the listed phases, one built by analogy with a form of ScMgAg₂.", "No lower state came from starting with parallel or opposed spins."]}, "run_times": {"relaxation_and_ground_state": ["The learned potential PET-MAD, first guess at the structure, which DFT may not use (4 atoms): 9 s on 4 vCPUs (AMD EPYC).", "r²SCAN single point, 7 runs: from 5 s (4 atoms, 8×8×8 k-mesh, light settings) to 20 s (8 atoms, 256 k-points, spin-polarised, light settings) on 4 vCPUs (Intel Xeon), summing to 75 s.", "r²SCAN relaxation, 2 runs (4 atoms, 4 steps): 9 s (8×8×8 k-mesh) and 18 s (15×15×15 k-mesh) on 4 vCPUs (Intel Xeon).", "r²SCAN single point with band energies (4 atoms, 9×9×9 k-mesh, bands at 108 k-points): 9 s on 4 vCPUs (Intel Xeon).", "Together these used 8.0 vCPU-minutes."]}}